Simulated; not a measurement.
{"formula": "SrIr4Ge6", "space_group": "I-42m", "property": "Bader charges", "method": {"name": "r²SCAN, with Bader's analysis of the density", "program": "our DFT code", "known_error": "In our tests on over 100 crystals, our DFT code's and VASP's mean charges of an element differed by 0.01 e in the median, and by about 0.3 e at most, in perchlorates, where our DFT code's match a calculation with all the electrons."}, "notes": ["Sites are numbered by element in the order of the structure's list, and are given only where an element's atoms differ by 0.05 e or more.", "A Bader charge is not an oxidation state: in a salt it's usually smaller, and in an alloy it also counts how the atoms share the space.", "Our own script averages the atoms' charges, and gives any maximum of the density on a bond between two like atoms of a non-metal or metalloid to those atoms.", "Electrons between the atoms, as in an electride, count as an atom's unless the density has a maximum there.", "The values leave out spin–orbit coupling."], "values": {"mean_charges_e": {"Sr": 1.4, "Ir": -0.89, "Ge": 0.36}, "charges_of_unlike_sites_e": {"Ge1": 0.33, "Ge2": 0.38}, "mean_basin_volumes_Å3": {"Sr": 16.6, "Ir": 20.6, "Ge": 16.7}}, "structure": {"cell": {"a": 6.663, "c": 8.979}, "sites": [["Sr", "2a", 0, 0, 0], ["Ir", "8i", 0.1782, 0.1782, 0.4119], ["Ge", "4c", 0, 0.5, 0], ["Ge", "8i", 0.1718, 0.1718, 0.6954]], "relaxed_in": "r²SCAN", "starting_structure": "a calculated one from the Open Quantum Materials Database"}, "ground_state": {"method": "r²SCAN", "program": "our DFT code", "energy_above_hull_meV_per_atom": 10, "magnetic_order": "none"}, "run_times": {"this_property": ["Our DFT code, r²SCAN single point with Bader charges (11 atoms, 432 k-points): 40 s on 4 vCPUs (AMD EPYC)."]}}